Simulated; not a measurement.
{"formula": "NaTlIrF6", "space_group": "P-31c", "property": "Mössbauer parameters", "of": {"nucleus": "193Ir"}, "method": {"name": "r²SCAN", "program": "dft", "known_error": "These runs use the DFT code's usual PAW data, as the ground state did."}, "notes": ["The hyperfine field rests on the calculated magnetic order, leaves out its orbital and dipolar parts, which can be as large, and isn't given as a value. It has hardly been tested at this nucleus, and may be several times off.", "Spin–orbit coupling is left out, which can move the gradients at and beside Tl and Ir. In our tests it moved some heavy elements' by next to nothing, and Bi's in Bi₂Se₃ by over half.", "The gradients are those of the magnetic state, whose order, uneven filling of the orbitals or slight distortion can give a site a gradient or an asymmetry that the structure's symmetry forbids.", "The gradient at Ir depends on how its open d shell is filled, which spin–orbit coupling, left out here, can change. In our tests on four salts of Fe with nearly degenerate d orbitals, the splittings were mostly 1.6 to 3 times too large.", "The remaining notes are on the crystal's structure and ground state.", "The magnetic orders were compared without spin–orbit coupling, which is strong on Ir, and can change which is lowest.", "r²SCAN can choose the wrong magnetic order, or give one to a crystal that really has none."], "caution": "The crystal's structure or ground state is in some doubt; see the notes after the results.", "structure": {"cell": {"a": 5.704, "c": 11.625}, "sites": [["Na", "2c", "1/3", "2/3", 0.25], ["Tl", "2b", 0, 0, 0], ["Ir", "2d", "2/3", "1/3", 0.25], ["F", "12i", 0.0471, 0.3889, 0.6554]], "relaxed_in": "r²SCAN", "starting_structure": "a calculated one from the Alexandria database"}, "values": {"sites": {"Ir": {"isomer_shift_mm_per_s": -1.67, "quadrupole_splitting_mm_per_s": 6.96, "Vzz_1e21_V_per_m2": 45.2, "asymmetry": 0, "Vzz_axis": "along c", "contact_hyperfine_field_T": null}}}, "ground_state": {"method": "r²SCAN", "program": "dft", "energy_above_hull_meV_per_atom": 29, "magnetic_order": "ferromagnetic", "kind_of_order_is_decided_in_this_method": false}, "notes_on_the_results": {"notes": ["The parameters are for atoms at rest. Velocities are for the γ ray of 73 keV. The splitting has the sign of eQVzz, for the ground level's tabulated quadrupole moment Q of +751 mb (Stone, IAEA, INDC(NDS)-0833, 2021).", "At Ir the calculation gives a contact hyperfine field of −41.8 T, counted as positive along the crystal's net spin moment.", "The isomer shift is against Ir metal, from the density at the nucleus by a straight line that is fitted to the measured shifts of 7 sites. So few sites make the known error itself unsure, and five of them are complex ions, which we calculated in salts of our own choice.", "The remaining notes are on the crystal's structure and ground state.", "The magnetic order is undecided, since the lowest states are too close to rank with confidence.", "The gap depends on the order: in r²SCAN and on the same k-points, another state, with opposed spins and no net moment, has a gap that is 0.08 eV wider.", "Without a U, the gap in r²SCAN of a compound with moments on an open d shell can be several times too narrow.", "We don't give the band gap with spin–orbit coupling, which is in doubt."]}, "run_times": {"this_property": ["r²SCAN single point with electric field gradients (18 atoms, 150 k-points, spin-polarised): 55 s on 4 vCPUs (Intel Xeon)."]}}